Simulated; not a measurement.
{"formula": "Ag2Cu3F8", "space_group": "C2/m", "property": "band gap and magnetic moments under pressure", "method": {"name": "r²SCAN, from cells of slightly less and more volume with the shape and atoms relaxed, at 0 K", "program": "dft", "known_error": "In our tests of r²SCAN on nine mostly stiff crystals without moments, the gap's dE/d ln V was on average 1.0 eV from the measured one and its dE/dP 7 meV per GPa, though a soft crystal's error per GPa can be many times that, and those tests say nothing of a magnet's slopes."}, "notes": ["The remaining notes are on the crystal's structure and ground state.", "r²SCAN can choose the wrong magnetic order, or give one to a crystal that really has none."], "caution": "The crystal's structure or ground state is in some doubt; see the notes after the results.", "structure": {"cell": {"a": 10.595, "b": 5.865, "c": 5.762, "beta": 95.92}, "sites": [["Ag", "4i", 0.2774, 0, 0.9935], ["Cu", "2a", 0, 0, 0], ["Cu", "4h", 0, 0.2513, 0.5], ["F", "4i", 0.1025, 0, 0.6411], ["F", "4i", 0.3963, 0, 0.371], ["F", "8j", 0.0987, 0.2246, 0.1708]], "relaxed_in": "r²SCAN", "starting_structure": "a calculated one from the Alexandria database"}, "values": {"gap_slope_with_pressure_meV_per_GPa": -45.8, "gap_slope_with_log_volume_eV": 1.35, "least_direct_gap_slope_with_log_volume_eV": 1.11, "log_moment_slope_with_log_volume": 0.0, "hydrostatic_bulk_modulus_GPa": 29.5}, "ground_state": {"method": "r²SCAN", "program": "dft", "energy_above_hull_meV_per_atom": 66, "band_gap_eV": 0.79, "magnetic_order": "ferromagnetic", "kind_of_order_is_decided_in_this_method": false}, "notes_on_the_results": {"notes": ["With 2% less and more volume (steps of 0.02 in ln V), and the shape and atoms relaxed, in the same magnetic order, the pressure changes by +0.67 and −0.51 GPa, which is a bulk modulus of 29.5 GPa. Each 1% of volume changes a by 1.05%, b by 0.06% and c by −0.24%, and the angles too.", "The r²SCAN gap changes by −26 meV when squeezed and by +28 meV when stretched, so dE/d ln V is 1.35 eV and dE/dP is −45.8 meV per GPa.", "The least direct gap changes by −21 meV when squeezed and by +24 meV when stretched, so its dE/d ln V is 1.11 eV and its dE/dP is −37.5 meV per GPa.", "The integral of the spin density's size, which is 0.25 μB per atom, changes by +0.01% when squeezed and by −0.01% when stretched, so d ln m/d ln V is 0.00. The net moment doesn't change.", "The remaining notes are on the crystal's structure and ground state.", "The magnetic order is undecided, since the lowest states are too close to rank with confidence.", "The gap depends on the order: in r²SCAN and on the same k-points, another state, with opposed spins and no net moment, has a gap that is 0.10 eV wider.", "Without a U, the gap in r²SCAN of a compound with moments on an open d shell can be several times too narrow."]}, "run_times": {"this_property": ["r²SCAN relaxation in a fixed cell, 9 runs (13 atoms, 245 k-points, spin-polarised): from 20 s (4 steps) to 42 s (5 steps) on 16 vCPUs (AMD EPYC), summing to 4.5 min.", "r²SCAN single point with band energies, 3 runs (13 atoms, 245 k-points, bands at 78 k-points, spin-polarised): 17 to 22 s each on 16 vCPUs (AMD EPYC), summing to 60 s.", "Together these used 88 vCPU-minutes."]}}